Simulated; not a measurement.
{"formula": "AgInBr5", "space_group": "C2/c", "property": "orbital make-up of the electronic states", "method": {"name": "r²SCAN+rVV10, with Löwdin's projections of the states", "program": "our DFT code", "known_error": "In our tests on 61 crystals, our DFT code and VASP agreed within 0.05 eV on a centre and 1 point on a share nine times in ten, but another choice of orbitals often changes a share by 10 to 60% of itself, and typically moves a centre by 0.1 eV, or by 0.3 for an early metal's d and 0.7 for a metal's p."}, "notes": ["Our DFT code projects the states on free atoms' orbitals, made orthogonal by Löwdin's method, and our own script averages over energy, so counts and shares are approximate.", "A shell's centre is the mean energy of the middle 80% of its filled states, over all its element's atoms, and its marks are the means around their 10% and 90% points. Its count includes its share of the bonds, so a formally empty shell has one too.", "Energies are from the Fermi level, and states are counted down to −12 eV, or −17 for In 5s, In 5p and Br 4p. A shell may have gaps between its marks, so its centre is a mean and needn't be a level. Weight in a distant band can pull a mark far out, and the centre too.", "Densities of states are of both spins, and are converged to about 5%, except beside narrow peaks and in dips. Those at the Fermi level are averaged over about 0.1 eV, so beside a steep edge they take in its tail.", "The rest of the states lies in shells that aren't named, such as most elements' outer s, or in no orbital, as between the atoms. Most metals' empty p shells aren't projected on, so their neighbours' counts and shares take in part of that weight.", "These states are calculated without spin–orbit coupling, which would split Br 4p and In 5p.", "The remaining notes are on the crystal's structure and ground state.", "Without a U, r²SCAN+rVV10 can turn an insulating oxide or halide with moments into a metal.", "r²SCAN+rVV10 can give a metal moments that are too large, or that the real one lacks, and can choose the wrong order."], "caution": "The crystal's structure or ground state is in some doubt; see the notes after the results.", "structure": {"cell": {"a": 7.169, "b": 12.953, "c": 9.486, "beta": 107.14}, "sites": [["Ag", "4a", 0, 0, 0], ["In", "4e", 0, 0.2651, 0.25], ["Br", "4e", 0, 0.9144, 0.25], ["Br", "8f", 0.2235, 0.1535, 0.145], ["Br", "8f", 0.1344, 0.3848, 0.4658]], "relaxed_in": "r²SCAN+rVV10", "starting_structure": "a calculated one from the Alexandria database"}, "values": {"filled_shells": {"Ag 4d": {"electrons_per_atom": 9.6, "centre_eV": -3.41, "lower_mark_eV": -4.5, "upper_mark_eV": -1.5}, "In 5s": {"electrons_per_atom": 0.9, "centre_eV": -6.3, "lower_mark_eV": -14.6, "upper_mark_eV": -4.3}, "In 5p": {"electrons_per_atom": 1.4, "centre_eV": null, "lower_mark_eV": null, "upper_mark_eV": -1.9}, "Br 4p": {"electrons_per_atom": 5.3, "centre_eV": -2.02, "lower_mark_eV": -4.2, "upper_mark_eV": -0.6}}, "states_at_the_fermi_level_per_eV_per_atom": 0.13, "mean_states_per_eV_per_atom_in_ranges_from_the_fermi_level": {"−1.5 to 0 eV": 1.07, "−0.3 to 0 eV": 0.34, "0 to 0.3 eV": 0.27, "0 to 1.5 eV": 0.095}, "shares_at_the_fermi_level_percent": {"Br 4p": 75, "Ag 4d": 23, "the rest": 1}, "states_at_the_fermi_level_per_eV_per_atom_of_its_element": {"Ag 4d": 0.22, "In 5s": 0.001, "In 5p": 0.003, "Br 4p": 0.14}}, "ground_state": {"method": "r²SCAN+rVV10", "program": "our DFT code", "energy_above_hull_meV_per_atom": 74, "magnetic_order": "antiferromagnetic"}, "notes_on_the_results": {"notes": ["Part of In 5p lies far down, among the s bands, which pull its lower mark down to −14.9 eV, and can pull its centre too, which comes out at −6.37 eV, so neither is given as a value.", "Within 1.5 eV of the Fermi level the density of states, per eV and atom and averaged over about 0.1 eV, is highest (1.50) at −0.50 eV. Within 1.5 eV of the Fermi level it is lowest (0.000) at +1.45 eV.", "The remaining notes are on the crystal's structure and ground state.", "The crystal's relaxation moved far from the starting structure.", "The crystal's strongest bonds, judged by their lengths, formed chains before its relaxation, and now form a three-dimensional network."]}, "run_times": {"this_property": ["Our DFT code, r²SCAN+rVV10 single point with density of states (28 atoms, 60 k-points, 400-point k-mesh for the density of states, spin-polarised): 11 min on 16 vCPUs (Intel Xeon)."]}}